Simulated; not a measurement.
{"formula": "Na6(SO4)2IF", "space_group": "Fm-3m", "property": "band gap", "method": {"name": "HSE06, without phonons or spin–orbit coupling, but for the values that name the coupling", "program": "dft"}, "notes": ["The change that spin–orbit coupling makes to the gap is from HSE06 made self-consistent with it."], "values": {"band_gap_eV": 6.83, "gap_type": "direct", "valence_top_at": "Γ", "conduction_bottom_at": "Γ", "least_direct_gap_eV": 6.83, "band_gap_with_spin_orbit_eV": 6.73, "gap_type_with_spin_orbit": "indirect", "least_direct_gap_with_spin_orbit_eV": 6.83}, "structure": {"cell": {"a": 10.236}, "sites": [["Na", "24e", 0.2864, 0, 0], ["S", "8c", 0.25, 0.25, 0.25], ["I", "4a", 0, 0, 0], ["O", "32f", 0.3339, 0.3339, 0.3339], ["F", "4b", 0.5, 0.5, 0.5]], "relaxed_in": "r²SCAN", "starting_structure": "a calculated one from the Open Quantum Materials Database"}, "ground_state": {"method": "r²SCAN", "program": "dft", "energy_above_hull_meV_per_atom": 16, "band_gap_eV": 5.77, "band_gap_with_spin_orbit_eV": 5.78, "magnetic_order": "none"}, "notes_on_the_results": {"notes": ["The valence bands are as high at X, to within 0.01 eV."], "on_the_method": {"known_error": "In our tests on 19 crystals other than halides to which it gave over 6 eV, HSE06 missed the measured gap, mostly an edge of absorption, by 0.65 eV on average, and was usually too narrow."}}, "run_times": {"this_property": ["HSE06 single point with band energies (18 atoms, 3×3×3 k-mesh, bands at 3 k-points): 15 s on 16 vCPUs (Intel Xeon).", "HSE06 single point (18 atoms, 16 k-points): 6 s on 16 vCPUs (Intel Xeon).", "HSE06+SOC single point (18 atoms, 16 k-points): 75 s on 16 vCPUs (Intel Xeon).", "Together these used 26 vCPU-minutes."]}}